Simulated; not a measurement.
{"formula": "HoAl3C3", "space_group": "P6_3/mmc", "property": "band gap", "method": {"name": "HSE06, without phonons or spin–orbit coupling", "program": "our DFT code", "known_error": "In our tests on six semiconductors with 4f electrons in the core, HSE06's gap was narrower than the measured one, mostly an edge of absorption, by 0.35 eV on average and by up to 0.6."}, "notes": ["Real 4f levels can lie within the gap, and absorb light below it.", "The remaining notes are on the crystal's structure and ground state.", "Ho is calculated as trivalent, with its 4f electrons held in the core, so their moment and levels are left out. Its PAW file is pslibrary's, regenerated with an added f projector that was set by agreement with VASP."], "structure": {"cell": {"a": 3.412, "c": 17.218}, "sites": [["Ho", "2a", 0, 0, 0], ["Al", "2c", "1/3", "2/3", 0.25], ["Al", "4f", "1/3", "2/3", 0.6337], ["C", "2d", "1/3", "2/3", 0.75], ["C", "4f", "1/3", "2/3", 0.0926]], "relaxed_in": "r²SCAN", "starting_structure": "a calculated one from the Materials Project"}, "values": {"band_gap_eV": 0.55, "gap_type": "indirect", "valence_top_at": "Γ", "conduction_bottom_at": "M", "least_direct_gap_eV": 1.67, "least_direct_gap_at": "M"}, "ground_state": {"method": "r²SCAN", "program": "our DFT code", "energy_above_hull_meV_per_atom": 0, "band_gap_eV": 0.19, "magnetic_order_without_4f_moments": "none"}, "run_times": {"this_property": ["Our DFT code, HSE06 single point (14 atoms, 128 k-points): 29 s on 16 vCPUs (AMD EPYC)."]}}